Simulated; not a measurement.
{"formula": "CsI", "space_group": "Pm-3m", "property": "the optical frequencies, with the atoms that move in each", "method": {"name": "lattice dynamics at Γ, starting from the crystal as relaxed in revPBE", "program": "our DFT code", "run_in": "revPBE", "as_run": ["Our DFT code calculated the vibrations at Γ by perturbation theory in revPBE, for the relaxed crystal."], "in_general": "The harmonic frequencies at the zone centre of the primitive cell are calculated in the ground state's own method and magnetic order, for a metal or an insulator. They leave out the longitudinal shift, anharmonicity and the rest of the zone, so they can't show that a crystal is stable. Against 15 or more crystals' measurements, r²SCAN's and HSE06's highest frequency was typically 2 or 3% off, more if soft. Our DFT code gives the force constants, or VASP the forces on displaced atoms, from which our own scripts take them. The scripts impose the crystal's symmetry and the acoustic sum rule, and find the modes."}, "notes": ["Our DFT code calculated the vibrations at Γ by perturbation theory in revPBE, for the relaxed crystal."], "values": {"lowest_optical_vibration_at_Γ_in_cm⁻¹": 33, "highest_vibration_at_Γ_without_the_longitudinal_shift_in_cm⁻¹": 33}, "structure": {"cell": {"a": 4.827}, "sites": [["Cs", "1a", 0, 0, 0], ["I", "1b", 0.5, 0.5, 0.5]], "relaxed_in": "revPBE", "starting_structure": "a measured one from the Crystallography Open Database"}, "notes_on_the_results": {"notes": ["Optical vibrations at Γ in cm⁻¹: 33 (×3). Its kinetic energy is 51% I and 49% Cs. In a polar crystal these are the transverse frequencies.", "Each element's frequency in cm⁻¹, if one of its atoms moved in every primitive cell, all in step, with the other atoms held, as a root mean square over sites and directions: Cs 23 and I 24. The root mean square of all the frequencies at Γ, with the three acoustic ones as zero, is 24 cm⁻¹."]}, "run_times": {"this_calculation": ["Our DFT code, revPBE DFPT Γ-point phonons with their ground state (2 atoms, 5×5×5 k-mesh): 3 s on 4 vCPUs (Intel Xeon)."]}}